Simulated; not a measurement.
{"property": "formation energy of a set of charged defects, by several methods", "host": "CsCl", "host_structure": "CsCl-type", "defect": "Schottky pair", "definition": "The energy to make a vacancy of Cs and one of Cl, whose ions go to extend the crystal, with the defects far apart and fully charged.", "in_every_method": "The structures are r²SCAN's, in fixed supercells on the host's r²SCAN lattice, and the other methods' values are at those. A method shares the doubts of those that it builds on. There is no zero-point, thermal or spin–orbit term, and the two functionals have no added dispersion term. The supercells have no spin polarisation.", "check_against_measurements": "The measured energies were of five alkali halides and three fluorite-type fluorides, and are themselves unsure by 0.1 to 0.3 eV. None was of doubly charged defects, for which the error from the cell's size is likely to be several times as large.", "methods": [{"method": "r²SCAN", "program": "dft", "how": "Plane-wave PAW DFT at 520 eV, in 250 sites. The structures were relaxed with Γ alone, and the value is from single points with one mean-value k-point. It includes 0.27 eV for the periodic images, as point charges in r²SCAN's static permittivity of 7.4.", "known_error": "It missed 8 measured pair energies of halides by 0.20 eV on average (at worst 0.31 too low).", "formation_energy_eV": 1.34}, {"method": "HSE06", "program": "dft", "how": "r²SCAN's value, plus the change from r²SCAN to HSE06 in self-consistent single points, in 54 sites at 520 eV with one mean-value k-point.", "known_error": "It missed 8 measured pair energies of halides by 0.32 eV on average (at worst 0.52 too low).", "formation_energy_eV": 1.04}, {"method": "RPA+ on r²SCAN's orbitals", "program": "dft", "how": "r²SCAN's value, plus the change from r²SCAN to exact exchange with random-phase correlation and a local short-range correction, evaluated once on r²SCAN's orbitals. That is for the whole cell of 54 sites at 500 eV, without the cores' correlation, at the one k-point (½, ½, 0).", "known_error": "It missed 8 measured pair energies of halides by 0.12 eV on average (at worst 0.31 too high).", "formation_energy_eV": 1.49, "each_run_with_its_scf": ["36.4 minutes on 32 vCPUs, with 15 GiB", "10.9 minutes on 32 vCPUs, with 16 GiB", "12.1 minutes on 32 vCPUs, with 16 GiB"]}, {"method": "RPA+ on HSE06's orbitals", "program": "dft", "how": "HSE06's value, plus the change from HSE06 to exact exchange with random-phase correlation and a local short-range correction, evaluated once on HSE06's orbitals. That is for the whole cell of 54 sites at 500 eV, without the cores' correlation, at the one k-point (½, ½, 0).", "known_error": "It missed 8 measured pair energies of halides by 0.12 eV on average (at worst 0.31 too high).", "formation_energy_eV": 1.47, "each_run_with_its_scf": ["22.5 minutes on 32 vCPUs, with 21 GiB", "12.9 minutes on 32 vCPUs, with 20 GiB", "23.6 minutes on 32 vCPUs, with 20 GiB"]}], "structures": {"about": "r²SCAN's places in the smaller cell, in Å, of the atoms near the change, in the perfect crystal and then with each defect.", "unit_cell_ang": [[4.14, 0.0, 0.0], [0.0, 4.14, 0.0], [0.0, 0.0, 4.14]], "supercell_ang": [[12.421, 0.0, 0.0], [0.0, 12.421, 0.0], [0.0, 0.0, 12.421]], "atoms": [["Cs 0.00 0.00 0.00 → absent"], ["Cl 0.00 0.00 0.00 → absent"]]}, "run_times": ["r²SCAN relaxation of the crystal, in the DFT code (2 atoms): 10 s on 16 vCPUs (AMD EPYC).", "r²SCAN relaxation, in the DFT code, 4 runs (53 to 249 atoms): 16 to 116 s each on 16 vCPUs (AMD EPYC).", "r²SCAN single point, in the DFT code, 6 runs (53 to 250 atoms): 8 to 210 s each on 16 vCPUs (AMD EPYC).", "HSE06 single point, in the DFT code, 3 runs (53 to 54 atoms): 58 to 84 s each on 16 vCPUs (AMD EPYC).", "RPA+ single point, in the DFT code, 2 runs (54 atoms): 1,349 to 2,187 s each on 32 vCPUs (Intel Xeon).", "RPA+ single point on r²SCAN's orbitals, in the DFT code, 2 runs (53 atoms): 657 to 724 s each on 32 vCPUs (AMD EPYC).", "RPA+ single point on HSE06's orbitals, in the DFT code, 2 runs (53 atoms): 777 to 1,418 s each on 32 vCPUs (AMD EPYC, Intel Xeon)."]}